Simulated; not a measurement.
{"formula": "Y6In5Al", "space_group": "Cmmm", "property": "optical response and colour of a metal", "method": {"name": "r²SCAN", "program": "dft", "known_error": "In our tests on 21 metals, its reflectance near 633 nm missed the measured one by 4 percentage points in the median, but by 19 to 28 in copper, TiN and AuAl₂, and in an earlier test by 38 in VN."}, "notes": ["The spectrum is that of independent particles, without local fields or spin–orbit coupling. The free electrons' damping isn't calculated, but taken as 0.1 eV. The transitions between bands are smeared by 0.1 eV, and their lifetimes, which would smooth peaks and dips, are left out.", "A reflectance is a flat surface's at normal incidence, and the colour is that of its mirror reflection in daylight. They and ε are means over polarisations. The film is free-standing and has that mean ε, and the sunlight is AM1.5G. The sphere is far smaller than the wavelength, and a value for a range is a mean over photon energy.", "The lowest plasmon is taken as the first energy at which ε₁ rises through zero with an ε₂ under 2, or under 5 if that zero is sharp. The strongest peak of energy loss can lie far higher. Over 8 eV ε₁ often grazes zero, so the plasmon can be many eV wide, and another zero could have counted. Its energy hasn't been tested against measurement."], "values": {"unscreened_plasma_energy_of_free_electrons_eV": 3.64, "least_unscreened_plasma_energy_over_polarisations_eV": 3.59, "polarisation_of_plasmon_and_onset": "none, as they are those of the mean ε", "lowest_plasmon_eV": 12.59, "interband_onset_eV": null, "reflectance_percent": {"450 nm": 63, "550 nm": 60, "633 nm": 61, "650 nm": 61}, "permittivity_at_633_nm": {"ε1": -4.0, "ε2": 26}, "interband_ε2": {"0.5 eV": 9.8, "0.75 eV": 14, "1 eV": 33, "1.25 eV": 44, "1.5 eV": 35, "2 eV": 25, "3 eV": 12, "5 eV": 5.3}, "plasmonic_quality_−ε1/ε2_at_633_nm": 0.15, "colour_CIELAB": {"L*": 82, "a*": 1, "b*": -2, "C*": 2}, "sunlight_absorbed_by_an_opaque_piece_percent": 40, "daylight_through_a_10_nm_film_percent": 18, "width_of_hyperbolic_range_eV": 0.0, "absorption_of_a_small_sphere_in_water_um2_per_um3": {"400 to 700 nm": 14, "700 to 1350 nm": 3.4}, "mean_interband_ε2_from_800_to_2500_nm": 29}, "structure": {"cell": {"a": 5.278, "b": 15.831, "c": 7.459}, "sites": [["Y", "4k", 0, 0, 0.2545], ["Y", "8n", 0, 0.3358, 0.2522], ["In", "2b", 0.5, 0, 0], ["In", "4i", 0, 0.1678, 0], ["In", "4j", 0, 0.1679, 0.5], ["Al", "2c", 0.5, 0, 0.5]], "relaxed_in": "r²SCAN", "starting_structure": "a calculated one from the Alexandria database"}, "ground_state": {"method": "r²SCAN", "program": "dft", "energy_above_hull_meV_per_atom": 41, "magnetic_order": "none"}, "notes_on_the_results": {"notes": ["The free electrons' plasma energy is 3.64 eV (3.7 along a, 3.6 along b and 3.6 along c). The mean ε₁ first rises through zero at 0.59 eV, but with an ε₂ of 18 that is too damped to count as a plasmon. The lowest zero that is sharp, or has little loss, is the plasmon at 12.59 eV.", "Up to 8 eV, the mean ε₂ of the transitions between bands has local peaks of 45 at 1.2 eV and 8.3 at 6.1 eV. It is already over 1 at 0.3 eV, the lowest energy that is looked at, so no onset is given. A clear window, in which it stays under 1 just above the plasmon, is looked for only where the plasmon lies under 5 eV.", "Between 0.5 and 5 eV, a small sphere of it in water absorbs with its most prominent peak at 4.44 eV, where its cross-section for each volume is 102 μm² per μm³ and ε is −2.9 + 4.5i. The sphere's plasmon needs ε₁ near −3.5 and a small ε₂.", "From 5.80 eV to 5.89 eV, ε₁ is negative for one polarisation and positive for another. But to count as hyperbolic it has to be larger in size than ε₂ in both, and no such range is 0.05 eV wide. Within that stretch it comes nearest at 5.84 eV, where ε is −0.02 + 6.2i along a, 0.06 + 6.2i along b and −0.20 + 6.3i along c."]}, "run_times": {"this_property": ["r²SCAN single point with independent-particle optics (12 atoms, 192 k-points, 96-point k-mesh for the optics, 185 bands, k·p interpolation between the k-points): 3.0 min on 4 vCPUs (AMD EPYC)."]}}